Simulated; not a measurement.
{"formula": "NiFeN", "space_group": "P4/mmm", "property": "magnetocrystalline anisotropy and orbital moments", "method": {"name": "r²SCAN with spin–orbit coupling, in the projected form, by second variation, summed by tetrahedra", "program": "dft", "known_error": "On 20 ferromagnetic metals in our tests, given their measured structures and orders, it had the measured easy direction for 16 and the anisotropy constant within a factor of two for 10, but another order can reverse its sign. r²SCAN has no unique form for spins that can tilt. On 60 random magnets with small cells, in the DFT code but with smearing, older PAW data and coarser k-meshes, the spin–orbit part in its multicollinear form, which we trust less, differed from the projected form's by a median of 21%, and had the other sign for 6. In the projected form, second variation came within 10% of self-consistent runs for 56 of the 58 of those that had both."}, "notes": ["The anisotropy is for 0 K, and includes the dipolar energy. We haven't tested the orbital moments against measurements.", "The remaining notes are on the crystal's structure and ground state.", "r²SCAN can give a metal moments that are too large, or that the real one lacks, and can choose the wrong order."], "caution": "The crystal's structure or ground state is in some doubt; see the notes after the results.", "structure": {"cell": {"a": 2.805, "c": 3.712}, "sites": [["Ni", "1a", 0, 0, 0], ["Fe", "1d", 0.5, 0.5, 0.5], ["N", "1b", 0, 0, 0.5]], "relaxed_in": "r²SCAN", "starting_structure": "a calculated one from the Materials Project"}, "values": {"anisotropy_constant_MJ_per_m3": -3.22, "anisotropy_energy_meV_per_magnetic_atom": -0.59, "easy_plane_at_right_angles_to": "c", "direction_is_clear_of_the_k_point_error": true, "field_that_turns_it_out_of_the_plane_T": 7.1, "spin_magnetisation_T": 1.13, "orbital_moments_μB": {"spins along c": {"Fe": 0.018, "N": 0.002}, "spins along a": {"Fe": 0.038, "N": 0.003}}}, "ground_state": {"method": "r²SCAN", "program": "dft", "energy_above_hull_meV_per_atom": 97, "magnetic_order": "ferromagnetic", "kind_of_order_is_decided_in_this_method": false}, "notes_on_the_results": {"notes": ["Spin–orbit coupling is added to the collinear state by second variation. In r²SCAN the spin moments within atomic spheres are Fe 2.63, N 0.09 μB.", "The spins lie in the plane at right angles to c. Along c they cost 0.59 meV per magnetic atom more, so K = −3.22 MJ/m³, to within about 0.04 from the k-points and how they are summed.", "In meV per magnetic atom, the energy along a less that along c is made of −0.55 from spin–orbit coupling in second variation with smearing, +0.01 from removing the smearing and −0.06 from the dipolar fields between the atoms (without a sample's shape). Half the change in each element's spin–orbit energy is Ni −0.08, Fe −0.47, N +0.02. That splits what two elements cause together equally between them, and would add up to the first part if second order were exact.", "Orbital moments are means over a site's atoms, projected on orthogonalised (Löwdin) atomic orbitals, in second variation, and positive where parallel to the atom's spin.", "As a magnet it has no easy axis, and so no magnetic hardness.", "The dipolar part is summed over the spin density of the run without spin–orbit coupling. It leaves out each atom's field on itself, taking an atom to be all the points that lie nearest to it. With touching spheres as the atoms, it would be −0.05 meV per magnetic atom, in place of −0.06.", "In its projected form, r²SCAN sees the spin density only along the direction that is being tested, so a tilt of the spins away from that direction has no exchange field.", "The finest k-mesh has 10,976 points. The directions' energies are summed on it by tetrahedra, which have no smearing but converge more slowly with the k-mesh. The density, the spin and orbital moments and the elements' shares have a Gaussian smearing of 0.1 eV. The PAW data and the cutoff, of 561 eV, are the defaults of the DFT code.", "The remaining notes are on the crystal's structure and ground state.", "The magnetic order is undecided, since the lowest states are too close to rank with confidence."]}, "run_times": {"this_property": ["r²SCAN single point (3 atoms, 1,372 k-points, spin-polarised): 14 s on 4 vCPUs (Intel Xeon).", "NumPy and SciPy, dipolar sum over the spin density: 1 s on 4 vCPUs (Intel Xeon).", "r²SCAN single point with force-theorem magnetic anisotropy, continued from the converged state (3 atoms, 1,372 k-points, 10,976-point k-mesh for the non-self-consistent bands, spin-polarised): 74 s on 4 vCPUs (Intel Xeon).", "Together these used 5.9 vCPU-minutes."]}}